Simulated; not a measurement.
{"formula": "Ba2Rh5Ge4", "space_group": "Fmmm", "property": "Bader charges", "method": {"name": "r²SCAN, with Bader's analysis of the density", "program": "our DFT code", "known_error": "In our tests on over 100 crystals, our DFT code's and VASP's mean charges of an element differed by 0.01 e in the median, and by about 0.3 e at most, in perchlorates, where our DFT code's match a calculation with all the electrons."}, "notes": ["Sites are numbered by element in the order of the structure's list, and are given only where an element's atoms differ by 0.05 e or more.", "A Bader charge is not an oxidation state: in a salt it's usually smaller, and in an alloy it also counts how the atoms share the space.", "Our own script averages the atoms' charges, and gives any maximum of the density on a bond between two like atoms of a non-metal or metalloid to those atoms.", "Electrons between the atoms, as in an electride, count as an atom's unless the density has a maximum there."], "values": {"mean_charges_e": {"Ba": 1.29, "Rh": -0.61, "Ge": 0.11}, "charges_of_unlike_sites_e": {"Rh1": -0.6, "Rh2": -0.57, "Rh3": -0.65}, "mean_basin_volumes_Å3": {"Ba": 24.7, "Rh": 20.2, "Ge": 17.1}}, "structure": {"cell": {"a": 5.882, "b": 10.523, "c": 14.124}, "sites": [["Ba", "8i", 0, 0, 0.3685], ["Rh", "4a", 0, 0, 0], ["Rh", "8e", 0.25, 0.25, 0], ["Rh", "8f", 0.25, 0.25, 0.25], ["Ge", "16m", 0, 0.1646, 0.1272]], "relaxed_in": "r²SCAN", "starting_structure": "a calculated one from the Alexandria database"}, "ground_state": {"method": "r²SCAN", "program": "our DFT code", "energy_above_hull_meV_per_atom": 44, "magnetic_order": "none"}, "run_times": {"this_property": ["Our DFT code, r²SCAN single point with Bader charges (11 atoms, 480 k-points): 12 s on 16 vCPUs (AMD EPYC)."]}}